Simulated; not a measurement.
{"formula": "LiBO2", "space_group": "I-42d", "property": "point defect", "of": {"defect": "B vacancy"}, "method": {"name": "r²SCAN supercell at one k-point, searched from several starting structures in PBEsol, corrected for its size, and set against HSE06's band edges", "program": "VASP 6.6.1, with our DFT code for the band edges and the permittivity, and pydefect 0.10.1 for the correction", "known_error": "This sort of defect wasn't checked systematically, but donors' levels deeper than 0.1 eV were 0.4 eV from measured ones on average, and anion vacancies' 0.6 eV, and localised holes were up to 0.8 eV too deep; formation energies were 0.5 eV off for Schottky and Frenkel pairs, nearly all in halides, and a like calculation of neutral oxygen vacancies was 0.8 eV off."}, "notes": ["Charges from +3 to −3 were calculated, in a supercell of 128 atoms whose images lie 10.6 Å apart. There, at one mean-value k-point, away from Γ, VASP relaxed 44 defect structures with PBEsol, and then, with r²SCAN, the best at each charge that the defect held. A relaxation stops, often at its first step in the second functional, once it is predicted to gain under 4 meV more in the first or 8 meV in the second, and that gain is counted. One that runs out of steps may have up to 50 meV left. The size correction (after Kumagai and Oba) uses a static permittivity of 6.5 to 9.9 by axis.", "The remaining notes are on the crystal's structure and ground state.", "The measured crystal that matches it was made under high pressure, and may be only metastable at normal pressure.", "The gap in r²SCAN is typically 20 to 30% too narrow, by our tests."], "caution": "Some of these results are doubtful; see the notes after them.", "values": {"host_band_gap_eV": 9.21, "stable_charges": [3, 2, 1, 0, -2, -3], "transition_levels": [{"charges": "+3/+2", "above_valence_band_eV": 0.82, "below_conduction_band_eV": 8.39}, {"charges": "+2/+1", "above_valence_band_eV": 1.54, "below_conduction_band_eV": 7.67}, {"charges": "+1/0", "above_valence_band_eV": 2.04, "below_conduction_band_eV": 7.17}, {"charges": "0/-2", "above_valence_band_eV": null, "below_conduction_band_eV": null}, {"charges": "-2/-3", "above_valence_band_eV": 4.34, "below_conduction_band_eV": 4.88, "kind": "hole localised at the defect"}], "formation_energy_with_fermi_level_at_valence_band_top_eV": {"+3": 1.12, "+2": 1.94, "+1": 3.48, "0": 5.52, "-1": 8.0, "-2": 10.01, "-3": 14.35}, "formation_energy_with_fermi_level_in_mid_gap_eV": 0.53, "growth_for_these_energies": {"favours_the_defect": "most", "chemical_potentials_from_elements_at_0_K_eV": {"B": -5.25}, "in_equilibrium_with": ["O₂ gas at 1000 K and 1 bar", "solid Li₃BO₃ from the Materials Project"]}, "opposite_growth": {"chemical_potentials_from_elements_at_0_K_eV": {"B": -0.12}, "in_equilibrium_with": ["solid Li₃BO₃ from the Materials Project", "solid B₆O from the Materials Project"], "adds_to_formation_energy_eV": 5.13}, "unpaired_electrons": {"+3": 0, "+2": 1, "+1": 0, "0": null, "-2": 1, "-3": 0}, "capture_of_a_carrier": {"charge_before": -2, "captures": "electron", "zero_phonon_line_eV": 4.88, "relaxation_energy_eV": 1.63, "mean_phonon_energy_meV": 102, "huang_rhys_factor": null, "classical_barrier_to_nonradiative_capture_eV": 1.62, "emission_peak_if_radiative_eV": 3.25, "emission_width_at_300_K_eV": 0.98}}, "structure": {"cell": {"a": 4.177, "c": 6.535}, "sites": [["Li", "4a", 0, 0, 0], ["B", "4b", 0, 0, 0.5], ["O", "8d", 0.3412, 0.25, 0.125]], "relaxed_in": "r²SCAN", "starting_structure": "a measured one from the Crystallography Open Database"}, "ground_state": {"method": "r²SCAN", "program": "our DFT code", "energy_above_hull_meV_per_atom": 0, "magnetic_order": "none"}, "notes_on_the_results": {"notes": ["Aligned by the mean electrostatic potential, HSE06's valence-band top lies 0.90 eV below r²SCAN's, and its conduction-band bottom 0.20 eV above r²SCAN's, whose gap is 8.11 eV with the supercell's settings. Unless it is said below, a deep level stays put while those edges move, so its depth changes by that edge's shift.", "The level (0/−2) isn't settled, since if the localised hole comes out too deep, it comes out too near the valence band. The crossing (0/−3) doesn't depend on that, and lies 2.94 eV above the valence-band top. At the level (−2/−3) the hole is localised on a single O (one with 1 B and 3 Li neighbours). Its energy is taken from the orbital that it empties, in the distorted cell with that orbital filled, since r²SCAN would spread it out, and moves with the valence-band top from r²SCAN to HSE06.", "At a charge of −3, one Li atom nearby moves 1.0 Å towards the site, and then has 3 O at 1.76 to 1.97 Å, while 3 other Li atoms move 1.0 Å towards the site. At a charge of 0, with three unpaired electrons and 77% of the atoms' spin on four O, its 4 nearest O (at first 1.48 Å away) move about 0.2 Å outwards. At a charge of +1, one O atom nearby moves 1.4 Å, into the empty site, and then has 2 O at 1.43 to 1.48 Å. At a charge of +2, with one unpaired electron and 67% of the atoms' spin on one O, one O atom nearby moves 1.3 Å, into the empty site, and then has 2 O at 1.44 to 1.48 Å. At a charge of +3, one O atom nearby moves 1.1 Å towards the site, and then has 2 O at 1.38 to 1.46 Å, while one other O atom moves 1.1 Å towards the site, and 4 atoms have between them formed 3 O–O bonds of 1.38 to 1.46 Å. At a charge of −2 the defect has the localised hole. 77% of its orbital is on one O, with 11% on another O nearby. The first O's bond to B, of 1.37 Å, lengthens by 0.07 Å, and its 3 bonds to Li, of 1.76 to 1.90 Å, lengthen by between 0.08 and 0.84 Å. The O moves 0.33 Å relative to those neighbours.", "At a charge of −2 the defect can capture an electron from the conduction-band bottom, which frees 4.88 eV. The atoms then move, by 3.6 amu^½ Å in mass-weighted distance, and give 1.63 eV to phonons, so the emission peaks at 3.25 eV. Of that relaxation, 0.44 eV is the correction for the cell's size, mostly for the ions' polarisation beyond it. The motion and its forces are only those within the cell. By the forces that set off that motion, the phonons' mean energy is 102 meV, and so the Huang–Rhys factor is 16. That makes the band 0.96 eV wide at half its height in the cold, and 0.98 eV at 300 K. The two states' parabolas cross 1.6 eV up, which is the classical barrier to capture without light. Any error in HSE06's gap passes into these energies. Stiff modes rule the phonons' mean energy, and far softer ones the atoms' motion, so that Huang–Rhys factor can't be trusted. In our tests in GaN, this method's emission peaks were 0.15 to 0.9 eV too low.", "At a charge of −1 or above, the vacancy's holes can bond the anions around it in many ways. So further starting structures brought those anions together, or moved one towards the empty site. The most promising new structures, if any, were also relaxed in r²SCAN, and count where it finds them clearly lower. A still lower one isn't ruled out. The spin isn't settled, since with one unpaired electron the charge of 0 lies only about 0.13 eV higher than with three.", "By this method a hole also traps itself in the perfect crystal, by 0.89 eV, so no more than the rest of its depth binds it to the defect.", "These numbers aren't settled, and are only for information. Counted from the valence-band top, the runs put the level (0/−2) at 2.24 eV.", "O₂ is taken as no richer than at 1000 K and 1 bar, and all else is at 0 K. With the Fermi level less than 4.43 eV below the conduction-band bottom its energy is below zero, so it would form until it had pushed the Fermi level back.", "The size correction reaches 2.6 eV, so the energy at a charge of +3 and −3 is less sure. The level (+3/+2) lies inside r²SCAN's own valence band, and would leave the gap if it moved with that edge to HSE06's. By this method, the last hole at a charge of +3 is bound hardly more deeply, if at all, than one that traps itself in the perfect crystal, which gains 0.89 eV with its self-interaction avoided. So it may belong or pass to the host, and that charge may not be stable. Each charge's spin was chosen at a k-point that splits degenerate levels, and in PBEsol unless another came close there, so a higher one may be the true one. Only the nearest neighbours are listed, so longer bonds may be left out. HSE06 often makes so wide a gap too narrow, by a few tenths of an eV or, in the widest, by over 2 eV, so levels may lie further from one edge or both than is given, and one just inside the true gap may be missed. The edges' error also passes into the formation energies of charged states, and of those with a shallow or localised carrier."]}, "run_times": {"this_property": ["Our DFT code, r²SCAN single point (8 atoms, 144 k-points): 5 s on 4 vCPUs (AMD EPYC).", "Our DFT code, HSE06 single point with band energies (8 atoms, 5×5×5 k-mesh, bands at 3 k-points): 12 s on 16 vCPUs (AMD EPYC).", "Our DFT code, r²SCAN single point with band energies (8 atoms, 7×7×7 k-mesh, bands at 4 k-points): 5 s on 4 vCPUs (AMD EPYC).", "Our DFT code, r²SCAN DFPT Γ-point phonons, permittivity and Born charges with their ground state (8 atoms, 144 k-points, further k-points of its own for the field's response): 16 s on 4 vCPUs (AMD EPYC).", "pydefect, finite-size charge corrections, 55 runs: 2 to 4 s each on 4 vCPUs, summing to 2.5 min.", "Its runs, timed or not, include those on the perfect crystal, and any on an element, but not those behind its hull of competing phases."]}}